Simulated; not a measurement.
{"formula": "Cs3Fe2F9", "space_group": "P6_3/mmc", "property": "dielectric response", "method": {"name": "r²SCAN+U (U = 2.5 eV on Fe) finite displacements for the vibrations and the Born charges, by forces and Berry phases, and HSE06 perturbation theory for the electronic permittivity, at 0 K, in its magnetic order", "program": "dft", "known_error": "In our tests of this method on magnetic insulators in which HSE06 gave a value, most of them with a U, the electronic permittivity was typically 5% from the measured one (12 crystals, whose mean errors reached 10%), and the static one typically 7% (15, many measured at room temperature, whose mean errors reached 21%)."}, "notes": ["Perturbation theory here doesn't take r²SCAN with spin, so the electronic permittivity is HSE06's, on the same structure.", "The indices and the reflectance, at normal incidence, hold well below the gap and above the vibrations, and the polarisability is by Clausius and Mossotti's relation. A single permittivity is a mean over directions, and the single index and the reflectance follow from the mean electronic permittivity. The principal indices are listed lowest first, and the birefringence is their spread.", "Tensors have x along a and y in the plane of a and b, and a Born tensor is that of the atom at its site's listed position, with a row for each direction of the field. An element's sites are numbered in the structure's order.", "The listed frequencies are harmonic, at Γ and transverse, with each degenerate set given once. Stability away from Γ wasn't calculated.", "The remaining notes are on the crystal's structure and ground state.", "The crystal's relaxation began in space group P-62c with 28 atoms in the primitive cell, and ended within 0.03 Å of the higher symmetry of space group P6_3/mmc.", "In our tests on five chlorides and bromides, the gap in r²SCAN with a U was up to 1.5 eV too narrow. We have tested no fluoride, whose gap may be several eV too narrow.", "r²SCAN+U can choose the wrong magnetic order, or give one to a crystal that really has none."], "caution": "The crystal's structure or ground state is in some doubt; see the notes after the results.", "values": {"static_permittivity": 6.79, "electronic_permittivity": 2.28, "ionic_permittivity": 4.51, "refractive_index": 1.51, "principal_refractive_indices": [1.504, 1.513, 1.513], "birefringence": 0.01, "reflectance_below_the_gap": 0.041, "electronic_polarisability_Å3_per_formula_unit": 18.3, "static_permittivity_tensor": [[6.41, 0, 0], [0, 6.41, 0], [0, 0, 7.56]], "electronic_permittivity_tensor": [[2.29, 0, 0], [0, 2.29, 0], [0, 0, 2.26]], "born_charges_e": [{"site": "Cs1", "mean": 1.34, "tensor": [[1.39, 0, 0], [0, 1.39, 0], [0, 0, 1.23]]}, {"site": "Cs2", "mean": 1.39, "tensor": [[1.42, 0, 0], [0, 1.42, 0], [0, 0, 1.33]]}, {"site": "Fe", "mean": 2.98, "tensor": [[2.88, 0, 0], [0, 2.88, 0], [0, 0, 3.19]]}, {"site": "F1", "mean": -1.13, "tensor": [[-0.83, 0, 0], [0, -1.19, 0], [0, 0, -1.36]]}, {"site": "F2", "mean": -1.12, "tensor": [[-0.85, 0, 0], [0, -1.47, 0.34], [0, 0.39, -1.03]]}], "infrared_active_frequencies_cm-1": [62, 66, 82, 95, 148, 200, 210, 282, 331, 375, 527, 534], "permittivity_that_each_adds": [0.97, 0.41, 0.14, 1.66, 0.1, 0.05, 0.36, 0.18, 0.03, 0.26, 0.31, 0.04], "other_optical_frequencies_cm-1": [36, 38, 46, 54, 58, 60, 61, 71, 82, 90, 91, 91, 93, 94, 108, 117, 141, 161, 161, 165, 167, 182, 192, 199, 202, 205, 257, 280, 282, 283, 283, 293, 331, 436, 444, 445, 511, 516, 521, 552, 569, 574], "highest_polar_longitudinal_frequency_cm-1": 583}, "structure": {"cell": {"a": 6.34, "c": 14.755}, "sites": [["Cs", "2c", "1/3", "2/3", 0.25], ["Cs", "4f", "1/3", "2/3", 0.5687], ["Fe", "4e", 0, 0, 0.1513], ["F", "6h", 0.867, 0.734, 0.25], ["F", "12k", 0.151, 0.302, 0.093]], "relaxed_in": "r²SCAN+U (U = 2.5 eV on Fe)", "starting_structure": "a calculated one from the Materials Project"}, "ground_state": {"method": "r²SCAN+U", "program": "dft", "energy_above_hull_meV_per_atom": 0, "magnetic_order": "antiferromagnetic", "kind_of_order_is_decided_in_this_method": false}, "notes_on_the_results": {"notes": ["Of the 4.51 that the ions add to the mean permittivity, 1.66 comes from the vibration at 95 cm⁻¹ (kinetic energy 47% Cs, 35% F and 18% Fe), 0.97 from that at 62 cm⁻¹ (70% Cs, 19% F and 11% Fe) and 0.41 from that at 66 cm⁻¹ (94% Cs). The polar vibrations' mean frequency, weighted by what each adds and taken over inverse squares, is 89 cm⁻¹.", "The lowest optical vibration's kinetic energy is 56% Cs, 27% F and 17% Fe, and the highest one's 80% F and 19% Fe.", "The structure's symmetry forbids piezoelectricity.", "For comparison, the crystal was relaxed again and calculated wholly in PBEsol, with a U of 3.5 eV on Fe. Its volume there is 0.8% smaller. Its gap on the k-mesh is then 3.18 eV. That gives a mean electronic permittivity of 2.49 and a static one of 8.31, with the lowest vibration at 33 cm⁻¹. That relaxation, and any run in PBEsol with phonons or Berry phases, count in this record's times, but not in its values.", "The remaining notes are on the crystal's structure and ground state.", "The magnetic order is undecided, since the lowest states are too close to rank with confidence."]}, "run_times": {"this_property": ["r²SCAN+U finite-difference Γ-point phonons with their ground state (28 atoms, 32 k-points, spin-polarised): 9.3 min on 16 vCPUs (Intel Xeon).", "r²SCAN+U single point with Berry-phase polarisation, 2 runs (28 atoms, 32 k-points, spin-polarised): 51 to 57 s each on 4 vCPUs (Intel Xeon).", "r²SCAN+U single point with Berry-phase polarisation, 12 runs (28 atoms, 32 k-points, spin-polarised): 19 to 48 s each on 16 vCPUs (Intel Xeon), summing to 5.9 min.", "HSE06 single point (28 atoms, 9 k-points, spin-polarised): 61 s on 16 vCPUs (Intel Xeon).", "HSE06 DFPT permittivity and Born charges with their ground state (28 atoms, 9 k-points, further k-points of its own for the field's response, spin-polarised): 5.1 min on 32 vCPUs (Intel Xeon).", "PBEsol+U single point (28 atoms, 32 k-points, spin-polarised): 22 s on 4 vCPUs (AMD EPYC).", "PBEsol+U single point (28 atoms, 108 k-points, spin-polarised): 15 s on 16 vCPUs (AMD EPYC).", "PBEsol+U relaxation (28 atoms, 32 k-points, spin-polarised, 7 steps): 20 s on 16 vCPUs (AMD EPYC).", "PBEsol+U single point with band energies, 2 runs (28 atoms, 108 k-points, spin-polarised): 23 s (bands at 12 k-points) and 51 s (bands at 41 k-points) on 16 vCPUs (AMD EPYC).", "PBEsol+U DFPT Γ-point phonons, permittivity and Born charges with their ground state (28 atoms, 32 k-points, further k-points of its own for the field's response, spin-polarised): 3.4 min on 16 vCPUs (Intel Xeon).", "Together these used 8.6 vCPU-hours."]}}